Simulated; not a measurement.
{"formula": "ScCu2", "space_group": "I4/mmm", "property": "surface energy and work function", "of": {"face": "(1 0 1)", "terminations": ["Sc, with Cu at 0.99 Å beneath it as cut", "Cu, with Cu at 1.06 Å beneath it as cut"]}, "method": {"name": "r²SCAN on a slab", "program": "dft", "known_error": "In our r²SCAN tests, work functions were 0.2 eV too low on average and up to 0.7 (37 faces of 16 crystals), and five elements' mean surface energies within 21% of measurement; compounds' are untested."}, "notes": ["The surface stress is rough: in our test on one face of a metal, it went from 0.8 to 1.9 N/m with the mesh and the thickness.", "The cut breaks 34.2 Sc–Cu (2.71 to 2.73 Å), 13.7 Cu–Cu (2.63 Å) and 6.8 Sc–Sc (3.27 Å) bonds per nm², for the two new faces together.", "The slab's two sides differ, so its energy and stress are their means, and any pair of numbers is in the order of the terminations.", "The slab is bare and stoichiometric. A learned potential (PET-OMat) chose its cut and starting positions, from which r²SCAN relaxed it, with its middle held. A reconstruction may have been missed, and no other thickness was tried."], "caution": "The crystal's structure or ground state is in some doubt; see the notes after the results.", "values": {"mean_surface_energy_J_per_m2": 1.96, "work_function_eV": [3.18, 4.15], "mean_tensile_surface_stress_averaged_over_directions_N_per_m": 1.7, "outer_atoms_move_out_from_slab_middle_A": [{"Sc": -0.05}, {"Cu": -0.18}]}, "structure": {"cell": {"a": 3.269, "c": 8.327}, "sites": [["Sc", "2a", 0, 0, 0], ["Cu", "4e", 0, 0, 0.3253]], "relaxed_in": "r²SCAN", "starting_structure": "a calculated one from the Materials Project", "slab": {"atoms": 15, "thickness_A": 15.2, "surface_cell": {"a": 3.27, "b": 4.76, "gamma": 110.1}}}, "ground_state": {"method": "r²SCAN", "program": "dft", "energy_above_hull_meV_per_atom": 0, "magnetic_order": "none"}, "notes_on_the_results": {"notes": ["Another cut of this face gives 1.9 J/m², as the mean of its two sides.", "The remaining notes are on the crystal's structure and ground state.", "Learned potentials relaxed some other structures of this formula and put them higher, and DFT didn't calculate them, so one may still be lower."]}, "run_times": {"this_property": ["The learned potential PET-OMat, first guess at the structure, which DFT may not use (3 atoms): 9 s on 4 vCPUs (AMD EPYC).", "The learned potential PET-OMat, screening and relaxations of candidate slabs, 3 runs (at most 112 atoms): from 20 s (1 face) to 1.9 min (12 faces) on 16 vCPUs, summing to 2.9 min.", "r²SCAN relaxation in a fixed cell (21 atoms, 64 k-points, cell with vacuum, 4 steps): 1.9 min on 4 vCPUs (Intel Xeon Platinum 8259CL).", "r²SCAN single point, 2 runs: 19 s (3 atoms, 4,176 k-points) and 94 s (21 atoms, 144 k-points, cell with vacuum) on 4 vCPUs.", "r²SCAN relaxation in a fixed cell (12 atoms, 144 k-points, cell with vacuum, 4 steps): 44 s on 4 vCPUs (Intel Xeon 6975P-C).", "r²SCAN relaxation in a fixed cell (15 atoms, 144 k-points, cell with vacuum, 5 steps): 5 s on one H100 GPU.", "r²SCAN relaxation in a fixed cell (30 atoms, 60 k-points, cell with vacuum, 4 steps): 76 s on 16 vCPUs (Intel Xeon).", "r²SCAN single point, 5 runs: from 34 s (3 atoms, 6,358 k-points) to 2.5 min (15 atoms, 289 k-points, cell with vacuum) on 4 vCPUs, summing to 5.5 min.", "r²SCAN single point (30 atoms, 119 k-points, cell with vacuum): 93 s on 16 vCPUs (Intel Xeon).", "Together these used 2.2 vCPU-hours and 5 s of an H100.", "These runs were for 4 cuts of its faces together."]}}